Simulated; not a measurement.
{"film": "amorphous Ga₂O₃", "defect": "an oxygen vacancy", "method": "Plane-wave PAW DFT in VASP 6.6.1, with the potentials In_d, Ga_d_GW, Zn, O and H, at 450 eV, in a periodic amorphous cell of about 72 metal atoms, made self-consistent at the one k-point (¼, ¼, ¼). Each run begins with a rough one in PBEsol, which in a charged cell gives a BRMIX warning, as it starts from neutral atoms. Every run is a single point at a structure that r²SCAN relaxed in our DFT code, in a cell that a learned potential had quenched. A defect's structure is a minimum from a search about one site. It needn't be the lowest there, nor its charge the stable one. The cell has one defect for about 100 O, and a uniform background cancels any charge. Its O are matched to the perfect film's by the least movement, which also names any vacant site, and a distance from the defect is from the nearest of that site and its H. r²SCAN and LAK are meta-GGAs, and HSE06 is a screened hybrid. A shift is a core electron's binding energy, as XPS sees it, less its element's mean in the perfect cell. An initial-state shift has no hole, and is that of the depth of r²SCAN's 1s level, for the metals too. A shift with the hole comes from the cost in total energy of taking an electron from one atom's O 1s, In 3d, Ga 2p or Zn 2p shell and out of the cell, while the valence electrons relax, without spin, and the atoms and the other core electrons are held. That cost less the 1s level's depth is set against its mean over eight O, or two atoms of that metal, drawn at random from the perfect cell, and the difference is added to the initial-state shift. A defect's cell is aligned with the perfect one on the levels of the half of the atoms that lie furthest from the defect. The atoms described are any hydroxyl's O, the nearest metal to any H on metal and, where electrons are trapped, the nearby metal or pair of metals whose spheres gain most s electrons in r²SCAN. Beside an H, those must also match the metals that hold the electrons in our DFT code. If that leaves no O or no metal, the most changed one is added, which is that within 4 Å whose 1s level the defect moves most, up or down. In, Ga and Zn count as bonded to O within 2.65, 2.35 and 2.5 Å, and to H within 2.45, 2.2 and 2.25, and H to O within 1.3.", "film's_making": "The film is modelled by 8 cubic, periodic and stoichiometric cells of 180 atoms, with no surface and no hydrogen of their own. A learned potential cooled each from a melt, at 10 K/ps from 1,900 to 700 K, at no pressure. r²SCAN relaxed the cells to zero pressure, though a cube keeps a shear stress of about 1 GPa, and aged them: it put a vacancy (neutral, and +2) or a proton at each O, or a hydride beside each metal atom, relaxed, undid that and relaxed again, and kept any form that was over 0.04 eV lower with no O–O or metal–metal bond. A wider search can still find lower ones. A sputtered or ALD film isn't made so, and its structure may differ.", "known_errors": "An initial-state shift can have the wrong sign beside a defect: in our first 450 or so defects, r²SCAN's hole added 0.4 to 1.0 eV at a hydroxyl, and took 0.3 to 1.0 eV from a metal with trapped electrons, 0.2 ± 0.1 from a hydride's metal and 0.1 ± 0.2 from an O beside a vacancy. Beside a charged defect that was alone, with no free carriers, the shifts would be roughly 0.2 eV higher for each positive charge and lower for each negative one, which can be 100% of them, and that isn't added. The few drawn atoms leave the zero of the shifts with a hole unsure by about 0.04 eV, or 8% of a shift of 0.5 eV. In five defects' cells, a cutoff of 600 eV or four k-points moved r²SCAN's shifts by at most 0.01 eV, or 2% of their mean size. Between gases, such shifts were within about 5% of those of PySCF with all electrons, though each metal had only two or three gases. No larger cell was tried, and no second code has repeated a film.", "lab_check": "Against hydroxyls' measured O 1s shifts in eight crystalline hydroxides and oxyhydroxides, r²SCAN's were 14% (0.16 eV) off on average, mostly too small, which passes our bar of 25%. LAK's and HSE06's were 12% off. In amorphous InGaZnO₄, ZnGa₂O₄ and ZnAl₂O₄, seven separations of O 1s from a metal's line, less the same in that metal's own oxide, were 92% (0.23 eV) off in r²SCAN, which misses that bar, though the sources themselves scatter by 0.1 to 0.3 eV. The shifts of metal–metal bonds in GaSe and InSe had the right sign and were 33% too small, but are too few for a test. No shift at a vacancy or a hydride was checked.", "series": "XPS shifts: oxygen vacancies in amorphous Ga₂O₃", "cell": {"name": "cell 4, site 104", "atoms_with_no_defect": "Ga72 O108", "side_Å": 12.82, "film's_density_g/cm³": 5.26}, "charge": "+2", "metals_about_the_vacant_site_in_the_perfect_film": "Ga3", "atoms_within_4_Å_of_the_defect_or_described_below,_by_their_numbers_in_this_cell,_xyz_in_Å": "the vacant site: 0.00 0.00 0.00; Ga 11: 0.57 -0.44 -1.68; O 101: -0.37 1.12 -1.42; O 175: 0.39 -2.05 -0.42; Ga 68: -0.35 -1.63 1.42; Ga 36: -0.06 2.37 -0.07; Ga 45: 2.24 0.21 0.93; O 139: 1.13 -0.63 2.10; O 131: 2.32 -0.56 -0.75; O 157: 1.65 1.93 0.58; O 167: -1.99 -1.74 0.30; O 112: -1.86 2.14 0.63; O 114: -0.66 -1.59 -2.63; Ga 37: -1.37 -2.62 -1.24; Ga 15: 2.18 -2.48 -0.90; O 103: -1.26 -1.17 3.08; O 81: 1.47 -0.24 -3.27; Ga 50: -1.06 2.16 -3.00; O 161: -0.25 -3.40 1.98", "about_this_form": ["A wider search in r²SCAN has since found a lower form at this site and charge.", "The perfect film here is a lower form of the cell, to which the search for this defect led, though the drawn atoms are the first form's.", "The film doesn't go back once this defect is undone, so its changes include a lasting rearrangement."], "atoms": [{"line": "O 1s of atom 114", "is": "the most changed O within 4 Å", "neighbours_(and_how_many_O_each_metal_has)": "Ga at 1.82 Å (4 O), Ga at 1.87 Å (5 O), Ga at 1.94 Å (5 O)", "from_the_defect_Å": 3.14, "in_the_perfect_film": "Ga at 1.82 Å (5 O), Ga at 1.91 Å (5 O), Ga at 2.20 Å (6 O)", "moved_from_there_Å": 0.51, "initial-state_shift_in_r²SCAN_eV": 0.27, "of_which_the_change_from_the_perfect_film_eV": 0.72, "shift_with_the_hole_eV": {"r²SCAN": 0.32, "LAK": 0.33, "HSE06": 0.34}}, {"line": "Ga 2p of atom 15", "is": "the most changed metal within 4 Å", "neighbours": "O at 1.79, 1.85, 1.90 and 1.93 Å; nearest metal Ga at 2.71 Å", "from_the_defect_Å": 3.42, "in_the_perfect_film": "O at 1.80, 1.85, 1.87 and 1.87 Å; nearest metal Ga at 2.88 Å", "moved_from_there_Å": 1.0, "initial-state_shift_in_r²SCAN_eV": 0.42, "of_which_the_change_from_the_perfect_film_eV": 0.36, "shift_with_the_hole_eV": {"r²SCAN": 0.39, "LAK": 0.37, "HSE06": 0.41}}], "other_atoms_within_4_Å": {"columns": "the atom (and its neighbours), its distance from the defect in Å, its initial-state shift in r²SCAN, and the change in that from the perfect film, in eV", "rows": ["Ga 11 (5 O, was 4 O) 1.83 0.11 0.20", "O 101 (Ga3) 1.85 0.25 0.22", "O 175 (Ga4, was Ga3) 2.13 0.62 0.55", "Ga 68 (5 O) 2.19 0.35 0.33", "Ga 36 (5 O) 2.37 0.52 0.31", "Ga 45 (4 O, was 5 O) 2.44 -0.08 0.12", "O 139 (Ga3) 2.47 0.31 0.68", "O 131 (Ga3) 2.50 -0.22 0.26", "O 157 (Ga3) 2.60 0.50 0.49", "O 167 (Ga3) 2.66 0.51 0.58", "O 112 (Ga3) 2.91 0.20 0.22", "Ga 37 (5 O) 3.21 0.17 0.32", "O 103 (Ga3) 3.52 0.07 0.07", "O 81 (Ga3) 3.59 -0.42 -0.45", "Ga 50 (5 O) 3.84 0.14 0.08", "O 161 (Ga3) 3.94 0.26 0.47"]}, "initial-state_shifts_in_r²SCAN_of_the_cell's_107_O": {"mean_change_from_the_perfect_film_of_the_11_within_4_Å_eV": 0.35, "greatest_eV": {"here": 1.28, "at_the_same_sites_in_the_perfect_film": 0.9}, "number_over_+0.8_eV": {"here": 4, "at_the_same_sites_in_the_perfect_film": 4}}, "rough_addition_to_the_shifts_beside_the_defect_if_it_were_alone,_with_no_background_or_free_carriers,_as_a_point_charge_in_the_film's_calculated_static_permittivity_eV": 0.47, "mean_seconds_for_one_hole_on_16_vCPUs,_with_the_last_two_starting_from_r²SCAN's_orbitals": {"the start in PBEsol": 297, "r²SCAN": 385, "LAK": 376, "HSE06": 2904}, "run_times": ["r²SCAN ground state, with core levels and field gradients, in VASP, 2 runs (179 to 180 atoms): 556 to 563 s each on 16 vCPUs (AMD EPYC).", "single points with a core hole in r²SCAN, then LAK, then HSE06, in VASP, 2 runs (179 atoms): 3,264 to 4,663 s each on 16 vCPUs (AMD EPYC).", "LAK ground state, with core levels and field gradients, in VASP (179 atoms): 550 s on 16 vCPUs (AMD EPYC).", "HSE06 ground state, with core levels and field gradients, in VASP (179 atoms): 2,760 s on 16 vCPUs (Intel Xeon)."]}